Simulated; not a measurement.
{"formula": "TiFe", "space_group": "Pm-3m", "property": "the elastic constants, and the bulk, shear and Young's moduli", "method": {"name": "small strains, starting from the crystal as relaxed in r²SCAN", "program": "VASP 6.6.1", "run_in": "r²SCAN", "as_run": ["VASP strained the relaxed crystal, in r²SCAN."], "in_general": "The cell is strained slightly along each independent direction, its atoms are relaxed, and the elastic constants are read from the stresses, in the ground state's own method and magnetic order. The moduli are Hill's means for a dense polycrystal at 0 K. They say how a perfect crystal gives at first, and nothing of when it yields or breaks. Our DFT code, VASP or ABINIT gives the forces and stresses, and our own scripts fit the constants to them. Outside our DFT code they also relax the atoms, and they correct VASP's stress for its cutoff."}, "notes": ["VASP strained the relaxed crystal, in r²SCAN."], "values": {"bulk_modulus_in_GPa": 206, "shear_modulus_in_GPa": 118, "Young's_modulus_in_GPa": 296}, "structure": {"cell": {"a": 2.937}, "sites": [["Ti", "1a", 0, 0, 0], ["Fe", "1b", 0.5, 0.5, 0.5]], "relaxed_in": "r²SCAN", "starting_structure": "a measured one from the Crystallography Open Database"}, "notes_on_the_results": {"notes": ["Elastic constants in GPa (atoms relaxed under strains of about 2%): C₁₁ = 426, C₁₂ = 95.8, C₄₄ = 93.4.", "A polycrystal, by Hill's mean: bulk modulus 206 GPa, shear modulus 118 GPa, Young's modulus 296 GPa, Poisson's ratio 0.26."]}, "run_times": {"this_calculation": ["The learned potential PET-OMat, finite-difference Hessian to precondition DFT's relaxation, 2 runs (2 atoms): 1 s each on 4 vCPUs (Intel Xeon).", "VASP, r²SCAN relaxation in a fixed cell for the elastic constants, 2 runs (2 atoms, 28×28×28 k-mesh, 1 step): 5.9 to 9.3 min each on 16 vCPUs (AMD EPYC).", "Together these used 4.1 vCPU-hours."]}}